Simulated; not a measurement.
{"formula": "V3Ni", "space_group": "Pm-3n", "property": "magnetic ground state among collinear orders", "method": {"name": "r²SCAN", "program": "dft", "known_error": "On metals of V to Ni other than oxides and halides in our tests, it told rightly whether a magnet has a net moment or is an antiferromagnet in 82 of 96, made strong magnets' net moments 14% too large on average, and gave moments to 13 of 22 that have no magnetic order."}, "notes": ["The moments are spins alone, and a site's is that within a sphere whose radius is about 0.4 of its atom's shortest bond."], "caution": "Some of these results are doubtful; see the notes after them.", "structure": {"cell": {"a": 4.641}, "sites": [["V", "6c", 0.25, 0, 0.5], ["Ni", "2a", 0, 0, 0]], "relaxed_in": "r²SCAN", "starting_structure": "a calculated one from the Materials Project"}, "values": {"magnetic_order": "antiferromagnetic", "kind_of_order_is_decided_in_this_method": true, "net_moment_μB_per_formula_unit": 0.0, "site_moments_μB": {"V": [0.45, -0.45, 0.0]}, "list_of_orders": [{"order": "the ground state's order (spins opposed in all of the V–V pairs at 2.32 Å, half at 2.84 Å and none at 4.64 Å)", "energy_meV_per_magnetic_atom": -6.8}, {"order": "spins opposed in all of the V–V pairs at 2.32 Å and none at 4.64 Å (0.6 μB on only 1/3 of the V)", "energy_meV_per_magnetic_atom": -5.7}, {"order": "no moments", "energy_meV_per_magnetic_atom": 0}]}, "ground_state": {"method": "r²SCAN", "program": "dft", "energy_above_hull_meV_per_atom": 0}, "notes_on_the_results": {"notes": ["By their coarse meshes of k-points, the list's energies can be several meV off.", "Spins are opposed in all of the V–V pairs at 2.32 Å and in half at 2.84 Å. The spins form alternating (110) layers, 1.6 Å apart. DFT often gives a metal weak moments that the real one lacks, so this one's may not be real.", "This is the lowest state found from ten collinear starts. The list's distances and energies, per magnetic atom, are from rougher runs with fewer k-points, on the structure relaxed from parallel spins. With the two compared states relaxed and with the full k-points, this state lies 7.1 meV per magnetic atom below the state without moments. The atoms that count as magnetic here are 2/3 of the V."]}}